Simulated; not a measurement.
{"material": "amorphous Hf₈₅Si₁₀Ta₅ oxide", "nominal_atomic_percent": {"Hf": 28.1, "O": 66.94, "Si": 3.31, "Ta": 1.65}, "how_its_cells_were_made": "The learned potential PET-MAD-S 1.6 cooled 6 melts of about 100 atoms (starting temperature 4100 to 4400 K) at 91 to 97 K/ps, with its pressure corrected to DFT's, to 45% of their starting temperature, and then to 300 K in a few ps. VASP, in r²SCAN+rVV10 without spin, then relaxed each glass's atoms and volume at 0 K. Springs kept the hot anions from pairing. So fast a quench leaves more disorder than a real glass has, and the composition may really crystallise or unmix.", "cell": "Number 6 of 6. One cell's values scatter about the glass's.", "atoms_in_the_cell": {"Hf": 27, "O": 67, "Si": 4, "Ta": 2}, "structure": {"method": "A learned potential's quench, last relaxed in r²SCAN+rVV10 by our DFT code.", "cubic_cell_side_angstrom": 10.727, "positions_angstrom": {"Hf": [[7.03, 1.81, 2.74], [5.24, 0.92, 8.47], [5.07, 4.37, 2.56], [9.01, 7.09, 7.82], [7.82, 6.54, 2.34], [3.78, 0.32, 4.65], [1.55, 3.85, 0.88], [0.94, 3.16, 4.15], [3.71, 4.05, 8.86], [3.85, 7.91, 7.81], [0.87, 9.02, 5.48], [1.28, 6.23, 9.18], [8.72, 1.61, 10.04], [7.07, 3.92, 8.41], [6.53, 6.45, 5.46], [8.01, 3.78, 5.19], [0.34, 6.81, 2.15], [9.38, 0.23, 4.16], [2.0, 10.06, 9.32], [3.58, 8.43, 1.65], [6.26, 9.55, 3.92], [4.0, 1.3, 0.8], [4.68, 3.33, 5.76], [6.9, 9.89, 0.75], [1.21, 10.59, 2.02], [10.46, 6.0, 5.28], [5.98, 6.6, 10.27]], "O": [[9.54, 6.56, 3.52], [8.2, 3.65, 10.18], [2.07, 1.81, 1.33], [7.74, 10.03, 5.31], [6.22, 5.54, 1.45], [1.84, 4.18, 9.62], [10.09, 7.88, 6.08], [5.52, 7.78, 8.77], [7.06, 1.78, 9.01], [7.59, 1.14, 0.88], [10.1, 7.76, 9.52], [5.39, 9.36, 2.04], [8.61, 9.91, 10.35], [7.68, 5.95, 8.8], [5.44, 0.09, 10.44], [0.64, 9.61, 7.79], [1.57, 8.39, 1.75], [1.06, 5.95, 0.44], [4.23, 1.3, 6.45], [4.16, 4.88, 4.4], [2.98, 3.51, 7.03], [10.14, 10.71, 5.98], [3.16, 5.97, 8.32], [9.22, 5.54, 1.14], [6.03, 3.05, 4.24], [0.91, 4.6, 2.65], [7.21, 7.9, 6.72], [7.08, 5.27, 3.88], [4.25, 7.21, 0.36], [3.93, 2.15, 9.8], [9.68, 8.15, 1.39], [0.6, 2.43, 6.03], [0.34, 10.04, 0.09], [2.06, 0.01, 5.76], [5.48, 0.7, 3.62], [4.58, 6.82, 6.06], [0.14, 9.68, 3.62], [1.81, 1.21, 8.47], [2.9, 10.33, 3.0], [8.06, 3.45, 2.13], [3.44, 4.26, 1.45], [10.24, 2.98, 0.57], [8.76, 9.42, 7.76], [1.66, 5.06, 5.22], [5.43, 4.76, 9.59], [3.66, 7.19, 3.27], [2.91, 2.37, 4.59], [6.86, 7.68, 3.79], [7.17, 7.83, 0.71], [8.5, 5.82, 6.06], [5.34, 2.51, 1.75], [6.32, 10.37, 7.49], [8.34, 1.91, 4.33], [4.77, 9.42, 5.18], [0.18, 1.43, 3.24], [7.85, 10.42, 2.77], [5.29, 2.97, 7.79], [1.17, 7.25, 4.17], [9.82, 1.0, 8.51], [6.21, 4.65, 6.36], [2.93, 10.23, 0.47], [3.74, 9.98, 8.33], [2.21, 8.06, 9.16], [10.69, 5.93, 7.67], [2.4, 7.88, 6.19], [8.26, 3.21, 7.02], [9.93, 4.1, 4.66]], "Si": [[9.85, 8.89, 10.69], [7.42, 9.49, 6.81], [8.95, 3.97, 0.89], [10.03, 10.47, 7.58]], "Ta": [[2.98, 6.47, 4.86], [2.13, 1.75, 6.74]]}}, "density": {"method": "The volume that VASP's r²SCAN+rVV10 gave after the learned potential's quench.", "known_error": "It was 4% from the measured density (root mean square) in 45 oxide glasses and dense films.", "g_per_cm3": 8.56}, "thermal_conductivity": {"method": "Calculated by the harmonic theory of Allen and Feldman, in r²SCAN+rVV10 without spin, by our plane-wave PAW DFT code. That relaxed the cell's atoms again at its volume, to 0.003 eV/Å, and found its force constants by perturbation theory, at 500 eV and Γ. They were interpolated to 4×4×4 wavevectors, with the long-ranged forces of the Born charges. A mode's diffusivity sums its couplings to the others by the heat flux, and we gave that sum's delta function a Gaussian's standard deviation of 1.2 meV, which is four spacings of the lower half of the modes. The modes have Bose–Einstein statistics, and the structure is frozen at every temperature. Anharmonicity, the long free paths of sound waves, any electrons' heat and a film's interfaces are left out.", "known_error": "It usually reads low, and it failed its check on films. For about 55 bulk oxide glasses at room temperature, it gave a median 0.8 of the measured value, and 0.65 to 1.1 for eight in ten. About a quarter of those were measured as diffusivities, which we multiplied by our own heat capacities. For 19 oxide and nitride films the median was 0.8 too, but that range was 0.5 to 1.6, and it predicted the changes between one laboratory's films no better than assuming none. In–Zn and In–Ga–Zn oxides read 0.45 to 0.75, and no oxide of Hf or Zr could be checked. Other temperatures are nearly unchecked, and the cold values can be much lower still, as Si₃N₄'s was at 100 K.", "at_300_k_w_per_m_k": 0.785, "along_x_y_and_z_at_300_k_w_per_m_k": [0.802, 0.822, 0.729], "by_temperature_w_per_m_k": {"100 K": 0.383, "150 K": 0.529, "200 K": 0.641, "250 K": 0.724, "300 K": 0.785, "400 K": 0.861, "500 K": 0.905, "600 K": 0.931}}, "dielectric_response": {"method": "Perturbation theory in r²SCAN+rVV10 by our DFT code, on a shifted 2×2×2 mesh, with the ions' part from the harmonic modes at Γ. One soft mode can dominate that part in a cell.", "known_error": "These weren't themselves checked against measurements. In 356 oxide cells both constants were a median 2% above those of a method in VASP, whose static constant erred by about 25% against measured oxides. That one was 1.6 to 1.8 times too high for five of nine films with much La or Zr, and only 0.4 to 0.6 of the four highest measured constants, those of Nb₂O₅, SrTa₂O₆, LaLuO₃ and a bismuth borate.", "electronic_dielectric_constant": 4.14, "static_dielectric_constant": 17.0, "mean_born_charges_e": {"Hf": 5.02, "O": -2.4, "Si": 3.66, "Ta": 5.33}}, "run_times": ["r²SCAN+rVV10 relaxation, perturbation theory with a field and Allen–Feldman sums in our DFT code (100 atoms): 732 s on 16 vCPUs (AMD EPYC)."]}